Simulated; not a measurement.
{"material": "amorphous SiO₂/largely crystalline HfO₂ with an oxide layer of 50% Sc and 50% W", "family": "dipole layers between amorphous silica and largely crystalline hafnia", "design": {"dopant": "W", "codopant": "Sc", "share": 50}, "added_cations_1e14_per_cm2": {"Sc": 3.63, "W": 3.63}, "method": "Learned potentials made this structure. NEP89 quenched the two films, and PET-MAD relaxed them, and then, with every mass set to 25 u, melted the middle of the stack at 5000 K, held it at 3200 K for 4.5 ps, cooled it to 1400 K in 9 ps and then to 100 K, and relaxed it. r²SCAN at 500 eV (PAW, Γ point, dipole correction) then relaxed it for up to 12 steps, towards 0.12 eV/Å. Atoms tagged 0 stayed where the potentials put them, and those tagged 2 moved as one body. The undoped stacks' and crystalline oxides' values were calculated beforehand in the DFT code, with the same PAW files. A threshold shift is the vacuum step of a blank, which is the same stack with a layer of HfO₂, less this stack's.", "check_against_measurements": "This method missed its check: for six elements, differences between mean shifts were 0.32 V off, where 0.25 was allowed and predicting no change gives 0.44. That supports a large change's direction, and not its size. The other quantities are unchecked. Measured with Sc alone, in other stacks: −0.05 V for a whole film of its oxide, with fixed charge taken out (Adachi et al., ECS Transactions 11(4), 157, 2007). No measured shift was compared for W.", "limits": "There is no silicon channel, gate metal or fixed charge, and the layer was put at the interface by hand. The potentials have no explicit long-range electrostatics. PET-MAD's energies favour large dipoles more than r²SCAN's do, so it probably exaggerates differences between layers. The slab's free faces can set its gap. The melt's height is fixed by an assumed volume for each oxide, which the added thickness mostly repeats.", "note": "This is one small glass. Its step scatters from glass to glass by 0.6 to 1.2 V, depending on the layer, so only the mean of many is a prediction. A state's shares are as the DFT code divides it among the atoms, and another division would give other shares.", "zero_of_the_shifts": "The blank only adds HfO₂ to HfO₂, which should shift nothing, yet its vacuum step lies 0.26 ± 0.05 V from that of the stack with no layer, for an unknown cause. So the zero of these shifts is unsure by about that much, and those from the blank were mostly more negative than the measured ones. This layer's mean shift is negative from the blank and positive from the stack with no layer, so the calculation doesn't show which way it moves a threshold.", "threshold_shift_of_all_cells_V": {"mean": -0.121, "standard_error": 0.074, "cells": 128, "mean_from_the_stack_with_no_layer": 0.144}, "r2SCAN": {"vacuum_step_hafnia_less_silica_eV": -0.937, "slab_gap_eV": 2.485, "highest_filled_state_shares": {"O": 0.96, "Si": 0.0, "Hf": 0.04, "Sc": 0.0, "W": 0.0}, "lowest_empty_state_shares": {"O": 0.39, "Si": 0.01, "Hf": 0.0, "Sc": 0.04, "W": 0.55}, "threshold_shift_V": -0.089, "largest_force_left_eV_per_angstrom": 0.063, "dopants": {"Sc": {"effective_coordination_number": 5.03, "oxygen_bond_angstrom": 2.101, "share_of_its_oxygens_on_Si": 0.12, "share_of_its_oxygens_on_Hf": 0.59}, "W": {"effective_coordination_number": 4.37, "oxygen_bond_angstrom": 1.809, "share_of_its_oxygens_on_Si": 0.29, "share_of_its_oxygens_on_Hf": 0.35}}, "Si_O_Si_bridges": 44, "oxygens_on_one_Si": 8, "O_O_bonds": 0}, "structure_from_the_learned_potentials": {"cell_angstrom": [10.5, 10.5, 30.0], "elements": "O Si O Si O O O O O O Si O Si O O O O Si O Si O O O Si O O Si O O O O Si Si Si O O Si O Si O O O O O O O Si Si Si O Si O Si Si O Si O O O O Si O Si Si O O O O O O Si O O Hf O O O O O O O Hf O O Hf O O Hf Hf Hf Hf O O O O O Hf O O O O O Hf O Hf Hf Hf O Hf O Hf Hf O O O Hf O Hf Hf O O O O Hf O O O O O O Hf O O Hf O O Hf O O Hf Hf O O O Sc O O O O O Sc O O W W O W O O O O O W O Sc Sc O O O O", "tags": "10001100010110110101101110011001111100011100111000100111100001000000010011211212221112221112221121211221212112211211211221221222211222112112221111111111111111111111111111", "positions_angstrom": [[0.365, 4.736, 12.628], [8.499, 0.38, 6.551], [6.005, 5.307, 8.143], [9.253, 5.872, 7.086], [7.239, 1.834, 12.083], [6.749, 3.744, 10.266], [2.183, 1.842, 8.331], [8.112, 10.235, 7.994], [0.698, 2.908, 6.411], [6.336, 8.85, 9.17], [9.8, 2.844, 7.258], [9.594, 5.336, 10.423], [1.04, 2.187, 9.382], [5.594, 0.103, 7.524], [2.697, 3.515, 11.981], [9.471, 10.437, 11.615], [1.512, 9.627, 8.0], [6.459, 8.183, 10.615], [10.091, 1.973, 8.594], [9.118, 6.845, 10.012], [4.246, 3.931, 9.736], [7.318, 10.379, 5.539], [6.401, 0.889, 9.912], [2.87, 4.235, 10.496], [6.764, 9.455, 11.606], [7.854, 5.862, 6.253], [1.434, 7.113, 6.236], [0.84, 9.236, 12.934], [2.841, 8.338, 9.957], [1.994, 0.681, 5.971], [9.397, 4.352, 7.624], [9.867, 8.917, 12.17], [10.415, 1.245, 11.703], [1.824, 4.229, 13.125], [8.884, 8.332, 13.276], [5.113, 7.336, 10.932], [5.011, 2.874, 6.336], [5.503, 6.865, 6.035], [4.252, 7.87, 6.043], [7.63, 7.078, 10.61], [3.15, 7.71, 12.508], [1.114, 1.14, 10.613], [9.069, 6.907, 8.349], [4.816, 9.271, 5.327], [10.035, 7.952, 10.828], [2.836, 5.842, 10.706], [6.899, 3.44, 11.878], [2.5, 8.381, 8.392], [2.096, 2.129, 6.727], [8.59, 2.023, 6.528], [3.506, 7.285, 10.988], [5.71, 4.23, 5.754], [5.738, 3.947, 9.019], [9.647, 4.298, 11.654], [8.212, 4.311, 12.42], [6.352, 0.555, 11.511], [6.346, 2.326, 15.025], [1.685, 7.072, 7.856], [0.053, 6.23, 6.118], [9.991, 10.393, 6.244], [1.025, 9.971, 6.47], [5.822, 4.006, 12.92], [6.66, 10.376, 8.706], [6.28, 5.552, 6.542], [3.852, 8.416, 7.51], [5.303, 1.534, 5.454], [3.381, 3.003, 6.302], [5.571, 2.79, 7.88], [1.128, 8.597, 5.641], [9.808, 2.708, 11.32], [5.718, 0.02, 5.901], [2.946, 6.941, 5.55], [9.813, 4.174, 19.184], [8.016, 8.21, 18.244], [6.397, 9.224, 22.853], [6.349, 9.787, 14.384], [9.639, 9.566, 18.568], [6.395, 3.977, 22.854], [0.763, 7.764, 20.278], [8.148, 3.651, 24.665], [8.147, 8.903, 24.666], [4.645, 5.092, 23.148], [1.404, 8.384, 17.634], [8.9, 3.918, 15.092], [9.936, 9.314, 20.553], [9.896, 9.225, 22.849], [1.154, 1.209, 24.613], [8.146, 10.34, 23.139], [6.054, 2.471, 17.032], [2.857, 4.625, 20.409], [5.218, 0.799, 14.319], [9.899, 1.251, 22.658], [4.648, 1.209, 24.612], [2.893, 3.978, 22.855], [2.899, 10.229, 18.792], [6.483, 8.589, 16.824], [4.647, 10.339, 23.14], [4.66, 0.192, 21.006], [1.144, 3.649, 24.673], [2.723, 5.89, 18.937], [6.654, 9.672, 19.123], [6.396, 6.502, 22.663], [2.896, 7.755, 24.244], [8.017, 5.387, 21.004], [2.895, 2.502, 24.24], [6.139, 6.538, 20.564], [9.896, 2.505, 24.241], [5.6, 1.544, 18.805], [0.131, 7.173, 16.789], [1.142, 8.902, 24.667], [1.146, 5.09, 23.147], [9.794, 6.098, 20.348], [0.052, 1.368, 19.162], [2.898, 1.255, 22.652], [1.143, 7.093, 14.973], [2.861, 0.902, 20.485], [4.642, 3.649, 24.668], [2.816, 7.823, 19.278], [5.077, 9.792, 17.849], [9.899, 3.974, 22.854], [8.139, 1.212, 24.61], [1.038, 5.081, 21.041], [1.152, 6.462, 24.616], [1.145, 10.341, 23.139], [4.519, 7.73, 20.359], [2.901, 6.505, 22.66], [2.894, 9.23, 22.858], [9.896, 6.501, 22.663], [8.148, 6.461, 24.618], [8.489, 7.846, 20.336], [6.551, 0.778, 20.446], [6.394, 1.252, 22.654], [4.647, 8.899, 24.666], [6.397, 7.753, 24.245], [6.65, 6.633, 18.609], [8.242, 10.38, 21.078], [9.896, 7.757, 24.242], [4.786, 5.07, 20.954], [4.912, 0.722, 16.443], [6.394, 2.504, 24.238], [8.148, 5.091, 23.145], [4.646, 6.458, 24.622], [2.799, 2.75, 19.866], [0.838, 0.043, 15.763], [5.597, 6.598, 16.806], [2.697, 5.441, 13.67], [3.045, 1.048, 14.195], [0.533, 1.259, 13.219], [8.008, 2.31, 20.152], [0.05, 2.396, 16.885], [7.567, 8.29, 14.787], [0.484, 5.113, 16.59], [9.516, 6.646, 18.359], [2.792, 7.225, 14.272], [0.035, 3.672, 15.693], [6.81, 6.406, 15.122], [9.228, 2.553, 18.89], [8.009, 2.424, 17.503], [4.076, 6.822, 15.373], [1.487, 3.725, 9.781], [4.132, 8.049, 17.724], [2.81, 9.087, 14.626], [1.614, 10.49, 14.167], [5.753, 4.393, 16.614], [6.755, 4.436, 14.637], [0.897, 10.326, 17.823], [1.418, 3.382, 14.497], [1.2, 10.373, 21.009], [9.013, 8.169, 16.306], [4.98, 0.726, 12.315]]}, "structure_after_r2SCAN": {"cell_angstrom": [10.5, 10.5, 30.0], "elements": "O Si O Si O O O O O O Si O Si O O O O Si O Si O O O Si O O Si O O O O Si Si Si O O Si O Si O O O O O O O Si Si Si O Si O Si Si O Si O O O O Si O Si Si O O O O O O Si O O Hf O O O O O O O Hf O O Hf O O Hf Hf Hf Hf O O O O O Hf O O O O O Hf O Hf Hf Hf O Hf O Hf Hf O O O Hf O Hf Hf O O O O Hf O O O O O O Hf O O Hf O O Hf O O Hf Hf O O O Sc O O O O O Sc O O W W O W O O O O O W O Sc Sc O O O O", "tags": "10001100010110110101101110011001111100011100111000100111100001000000010011211212221112221112221121211221212112211211211221221222211222112112221111111111111111111111111111", "positions_angstrom": [[0.291, 4.735, 12.574], [8.499, 0.38, 6.551], [6.005, 5.307, 8.143], [9.253, 5.872, 7.086], [7.123, 1.834, 12.134], [6.746, 3.723, 10.256], [2.183, 1.842, 8.331], [8.112, 10.235, 7.994], [0.698, 2.908, 6.411], [6.323, 8.854, 9.165], [9.8, 2.844, 7.258], [9.528, 5.335, 10.396], [1.04, 2.194, 9.38], [5.594, 0.103, 7.524], [2.669, 3.556, 11.992], [9.41, 10.449, 11.553], [1.512, 9.627, 8.0], [6.42, 8.181, 10.611], [10.091, 1.973, 8.594], [9.091, 6.857, 10.01], [4.245, 3.953, 9.743], [7.318, 10.379, 5.539], [6.406, 0.888, 9.912], [2.863, 4.255, 10.5], [6.682, 9.449, 11.613], [7.854, 5.862, 6.253], [1.434, 7.113, 6.236], [0.788, 9.288, 12.905], [2.834, 8.354, 9.956], [1.994, 0.681, 5.971], [9.397, 4.352, 7.624], [9.822, 8.951, 12.158], [10.345, 1.258, 11.661], [1.748, 4.267, 13.102], [8.814, 8.395, 13.255], [5.088, 7.314, 10.918], [5.011, 2.874, 6.336], [5.503, 6.865, 6.035], [4.252, 7.87, 6.043], [7.602, 7.089, 10.6], [3.134, 7.756, 12.503], [1.09, 1.164, 10.622], [9.069, 6.907, 8.349], [4.816, 9.271, 5.327], [10.004, 7.953, 10.837], [2.806, 5.862, 10.702], [6.834, 3.446, 11.878], [2.5, 8.381, 8.392], [2.096, 2.129, 6.727], [8.59, 2.023, 6.528], [3.481, 7.299, 10.996], [5.71, 4.23, 5.754], [5.738, 3.947, 9.019], [9.569, 4.289, 11.615], [8.154, 4.299, 12.409], [6.268, 0.547, 11.505], [6.284, 2.48, 14.996], [1.685, 7.072, 7.856], [0.053, 6.23, 6.118], [9.991, 10.393, 6.244], [1.025, 9.971, 6.47], [5.739, 4.062, 12.869], [6.66, 10.376, 8.706], [6.28, 5.552, 6.542], [3.852, 8.416, 7.51], [5.303, 1.534, 5.454], [3.381, 3.003, 6.302], [5.571, 2.79, 7.88], [1.128, 8.597, 5.641], [9.722, 2.707, 11.255], [5.718, 0.02, 5.901], [2.946, 6.941, 5.55], [9.704, 4.231, 19.122], [7.921, 8.275, 18.204], [6.312, 9.266, 22.809], [6.351, 9.986, 14.342], [9.577, 9.602, 18.555], [6.31, 4.019, 22.81], [0.677, 7.787, 20.239], [8.063, 3.693, 24.621], [8.062, 8.944, 24.622], [4.56, 5.133, 23.104], [1.343, 8.43, 17.605], [8.824, 4.212, 15.078], [9.851, 9.333, 20.533], [9.811, 9.267, 22.805], [1.069, 1.251, 24.568], [8.061, 10.382, 23.095], [5.922, 2.582, 16.976], [2.786, 4.688, 20.385], [5.18, 0.953, 14.25], [9.814, 1.292, 22.614], [4.563, 1.251, 24.568], [2.808, 4.02, 22.811], [2.813, 10.332, 18.737], [6.393, 8.699, 16.756], [4.562, 10.381, 23.096], [4.57, 0.254, 20.957], [1.059, 3.691, 24.628], [2.687, 5.954, 18.907], [6.57, 9.707, 19.08], [6.311, 6.543, 22.619], [2.811, 7.797, 24.2], [7.934, 5.418, 20.952], [2.81, 2.544, 24.196], [6.081, 6.583, 20.527], [9.812, 2.546, 24.196], [5.523, 1.527, 18.71], [0.036, 7.263, 16.771], [1.057, 8.944, 24.622], [1.061, 5.131, 23.103], [9.715, 6.123, 20.297], [-0.017, 1.443, 19.035], [2.814, 1.297, 22.608], [0.968, 7.221, 14.897], [2.773, 0.969, 20.454], [4.557, 3.691, 24.624], [2.761, 7.876, 19.264], [5.012, 9.92, 17.78], [9.814, 4.016, 22.809], [8.054, 1.254, 24.566], [0.954, 5.113, 20.994], [1.067, 6.503, 24.572], [1.06, 10.383, 23.095], [4.448, 7.769, 20.35], [2.816, 6.547, 22.616], [2.81, 9.271, 22.814], [9.811, 6.543, 22.618], [8.063, 6.503, 24.574], [8.394, 7.874, 20.298], [6.475, 0.806, 20.394], [6.309, 1.293, 22.61], [4.562, 8.94, 24.622], [6.312, 7.795, 24.2], [6.55, 6.715, 18.555], [8.147, 10.402, 21.035], [9.812, 7.799, 24.198], [4.722, 5.111, 20.915], [4.806, 0.832, 16.338], [6.309, 2.546, 24.194], [8.063, 5.133, 23.101], [4.561, 6.5, 24.578], [2.756, 2.82, 19.846], [0.798, 0.159, 15.75], [5.463, 6.716, 16.777], [2.554, 5.523, 13.646], [2.971, 1.145, 14.147], [0.423, 1.307, 13.191], [7.934, 2.312, 20.055], [-0.138, 2.562, 16.825], [7.472, 8.402, 14.766], [0.505, 5.231, 16.57], [9.422, 6.699, 18.312], [2.639, 7.309, 14.253], [-0.054, 3.843, 15.648], [6.644, 6.54, 15.063], [9.137, 2.61, 18.782], [7.875, 2.509, 17.427], [3.85, 6.884, 15.425], [1.488, 3.733, 9.774], [4.074, 8.16, 17.727], [2.744, 9.178, 14.58], [1.55, 10.587, 14.14], [5.641, 4.516, 16.583], [6.654, 4.573, 14.605], [0.861, 10.373, 17.812], [1.324, 3.433, 14.473], [1.11, 10.42, 20.946], [8.914, 8.245, 16.275], [4.864, 0.73, 12.248]]}, "run_times": ["melt and quench of 2 cells with the learned potential PET-MAD, 64 runs (170 atoms): 4,254 to 5,451 s each on 4 vCPUs (AMD EPYC).", "r²SCAN relaxation, 128 runs (170 atoms): 150 to 1,060 s each on 16 vCPUs (AMD EPYC, Intel Xeon).", "HSE06 single point, 4 runs (170 atoms): 448 to 1,343 s each on 16 vCPUs (AMD EPYC, Intel Xeon)."]}